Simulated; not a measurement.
{"formula": "Tl5AsTe", "space_group": "P2_1/m", "property": "orbital make-up of the electronic states", "method": {"name": "r²SCAN+rVV10, with Löwdin's projections of the states", "program": "our DFT code", "known_error": "In our tests on 61 crystals, our DFT code and VASP agreed within 0.05 eV on a centre and 1 point on a share nine times in ten, but another choice of orbitals often changes a share by 10 to 60% of itself, and typically moves a centre by 0.1 eV, or by 0.3 for an early metal's d and 0.7 for a metal's p."}, "notes": ["Our DFT code projects the states on free atoms' orbitals, made orthogonal by Löwdin's method, and our own script averages over energy, so counts and shares are approximate.", "A shell's centre is the mean energy of the middle 80% of its filled states, over all its element's atoms, and its marks are the means around their 10% and 90% points. Its count includes its share of the bonds, so a formally empty shell has one too.", "Energies are from the Fermi level, and states are counted down to −17 eV. A shell may have gaps between its marks, so its centre is a mean and needn't be a level. Weight in a distant band can pull a mark far out, and the centre too.", "Densities of states are of both spins, and are converged to about 5%, except beside narrow peaks and in dips. Those at the Fermi level are averaged over about 0.1 eV, so beside a steep edge they take in its tail.", "The rest of the states lies in shells that aren't named, such as most elements' outer s, or in no orbital, as between the atoms.", "These states are calculated without spin–orbit coupling, which would split Te 5p and Tl 6p."], "structure": {"cell": {"a": 8.135, "b": 4.504, "c": 12.235, "beta": 89.83}, "sites": [["Tl", "2e", 0.0616, 0.25, 0.1475], ["Tl", "2e", 0.3031, 0.25, 0.8204], ["Tl", "2e", 0.3816, 0.25, 0.3903], ["Tl", "2e", 0.6966, 0.25, 0.9653], ["Tl", "2e", 0.8198, 0.25, 0.4008], ["As", "2e", 0.4534, 0.25, 0.1563], ["Te", "2e", 0.9011, 0.25, 0.6531]], "relaxed_in": "r²SCAN+rVV10", "starting_structure": "a calculated one from the Alexandria database"}, "values": {"filled_shells": {"Tl 6s": {"electrons_per_atom": 1.7, "centre_eV": -5.6, "lower_mark_eV": -7.9, "upper_mark_eV": -1.7}, "Tl 6p": {"electrons_per_atom": 1.3, "centre_eV": null, "lower_mark_eV": null, "upper_mark_eV": -1.0}, "As 4s": {"electrons_per_atom": 1.6, "centre_eV": -10.21, "lower_mark_eV": -12.5, "upper_mark_eV": -5.7}, "As 4p": {"electrons_per_atom": 3.6, "centre_eV": -2.32, "lower_mark_eV": -6.8, "upper_mark_eV": -0.6}, "Te 5s": {"electrons_per_atom": 1.7, "centre_eV": -11.1, "lower_mark_eV": -12.4, "upper_mark_eV": -7.4}, "Te 5p": {"electrons_per_atom": 4.3, "centre_eV": -2.48, "lower_mark_eV": -6.2, "upper_mark_eV": -1.1}}, "states_at_the_fermi_level_per_eV_per_atom": 0.17, "mean_states_per_eV_per_atom_in_ranges_from_the_fermi_level": {"−1.5 to 0 eV": 0.44, "−0.3 to 0 eV": 0.12, "0 to 0.3 eV": 0.2, "0 to 1.5 eV": 0.39}, "shares_at_the_fermi_level_percent": {"Tl 6p": 44, "As 4p": 32, "Tl 6s": 12, "Te 5p": 7, "As 4s": 2, "Te 5s": 1, "the rest": 2}, "states_at_the_fermi_level_per_eV_per_atom_of_its_element": {"Tl 6s": 0.027, "Tl 6p": 0.1, "As 4s": 0.021, "As 4p": 0.37, "Te 5s": 0.016, "Te 5p": 0.086}}, "ground_state": {"method": "r²SCAN+rVV10", "program": "our DFT code", "energy_above_hull_meV_per_atom": 38, "magnetic_order": "none"}, "notes_on_the_results": {"notes": ["Part of Tl 6p lies far down, among the s bands, which pull its lower mark down to −10.6 eV, and can pull its centre too, which comes out at −3.88 eV, so neither is given as a value.", "Within 1.5 eV of the Fermi level the density of states, per eV and atom and averaged over about 0.1 eV, is highest (0.82) at the lower end of that range. Within 1.5 eV of the Fermi level it is lowest (0.099) at −0.25 eV.", "The remaining notes are on the crystal's structure and ground state.", "Spin–orbit coupling takes the ground state's density of states at the Fermi level from 0.17 to 0.21 per eV per atom."]}, "run_times": {"this_property": ["Our DFT code, r²SCAN+rVV10 single point with density of states (14 atoms, 120 k-points, 720-point k-mesh for the density of states): 2.0 min on 16 vCPUs (Intel Xeon)."]}}